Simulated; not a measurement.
{"material": "amorphous La₀.₉Zr₀.₁O₁.₅₅ on GaN", "family": "amorphous insulators on GaN and silicon carbide", "design": {"channel": "GaN", "host": "La", "guest": "Zr", "share": 0.1, "nitrogen": 0}, "what": "one cell of amorphous La₀.₉Zr₀.₁O₁.₅₅", "formula": "La32Zr4O56", "method": "Quenched from the melt with the learned potential PET-MAD, which also gave the vibrations, and relaxed with its cell in r²SCAN (our DFT code). The gap with vibrations is from one snapshot, so its difference from the gap at rest is noisy. A gap is at Γ. It passes over one filled level for every 20 anions, and up to as many empty ones that are spread over fewer than ten atoms. The optical permittivity is from r²SCAN in VASP.", "check_against_measurements": {"summary": "Barriers for holes were compared with 18 photoemission values from three groups, mostly of simple oxides on GaN. A change of insulator within one group's values was 0.63 eV off, against 1.03 eV for predicting no change, but among the metal oxides alone it was hardly better than predicting no change. Barriers for electrons failed the same check (1.6 eV off, no better than no change), and oxynitrides, the interface's own dipole and the other properties are unchecked.", "properties": {"barrier for holes": {"bar": "missed, with an error in a change of 0.63 eV, where 0.5 was allowed and predicting no change gives 1.03", "least_change_taken_as_resolved": "0.65 eV"}}, "failed": {"barrier for electrons": "an error in a change of 1.63 eV, against a bar of 0.50 and 1.60 for predicting no change"}}, "known_limit": "Against 12 measured cases on GaN and SiC, ten of this method's conduction edges were within about 0.8 eV, as often high as low. MgO's was about 3 eV too low, and that of an oxide of Al and Ti 1.5 eV too high. So a change in the barrier for electrons between insulators was no better than predicting none.", "caveats": ["By our own rule, a cell is partly crystallised if its cations' strongest Bragg peak is over half a perfect crystal's. Glassy ones have 0.15 to 0.4 of it, and some lie between.", "The hybrid's gaps of these glasses can miss those of real films by about 2 eV either way. Silica's is 9.9 eV against a measured 8.9 (Afanas'ev and Stesmans, 2000), and MgO's barriers on GaN are 2.3 eV for holes and 0.1 for electrons, against a measured 1.2 and 2.8 (Supardan and colleagues, 2019)."], "quench_ps": 13.8, "partly_crystallised": true, "density_g_cm3": 5.951, "optical_permittivity_zz": 4.222, "gap_ev": {"r2scan": 3.752, "hse06": 4.738, "dielectric_dependent_pbe0": 5.368, "dielectric_dependent_pbe0_with_vibrations": 4.884}, "cations": {"La": {"anions_around": 6.281, "median_bond_angstrom": 2.448}, "Zr": {"anions_around": 5.75, "median_bond_angstrom": 2.091}}, "largest_force_left_ev_angstrom": 0.03, "structure_from_learned_potential": {"lattice_angstrom": [[11.616, 0.0, 0.0], [0.0, 11.616, 0.0], [0.0, 0.0, 11.616]], "sites_fractional": [["La", 0.9243, 0.0211, 0.552], ["Zr", 0.1696, 0.4678, 0.7877], ["La", 0.3982, 0.4696, 0.9927], ["La", 0.5043, 0.3023, 0.7455], ["O", 0.9677, 0.4956, 0.513], ["La", 0.9698, 0.6499, 0.6651], ["La", 0.5878, 0.225, 0.087], ["La", 0.8389, 0.2378, 0.2689], ["O", 0.2028, 0.3737, 0.9303], ["La", 0.8119, 0.4182, 0.9135], ["O", 0.8664, 0.29, 0.7632], ["O", 0.4452, 0.1497, 0.6], ["La", 0.9114, 0.3164, 0.5698], ["Zr", 0.5689, 0.9282, 0.9462], ["O", 0.6764, 0.2717, 0.9062], ["O", 0.5553, 0.4962, 0.7037], ["O", 0.7269, 0.947, 0.8745], ["La", 0.731, 0.7958, 0.52], ["O", 0.0965, 0.341, 0.6937], ["O", 0.2831, 0.1011, 0.2039], ["La", 0.2446, 0.2174, 0.6122], ["O", 0.4832, 0.4997, 0.4512], ["La", 0.4709, 0.937, 0.661], ["O", 0.6641, 0.9841, 0.594], ["O", 0.9452, 0.3229, 0.0071], ["Zr", 0.8936, 0.8802, 0.826], ["Zr", 0.0054, 0.851, 0.3307], ["O", 0.8294, 0.7106, 0.8497], ["La", 0.6098, 0.1448, 0.4755], ["La", 0.2555, 0.78, 0.8664], ["O", 0.4408, 0.2856, 0.9476], ["La", 0.7275, 0.13, 0.7774], ["O", 0.0281, 0.2719, 0.2772], ["La", 0.1098, 0.355, 0.1154], ["O", 0.7934, 0.4012, 0.378], ["O", 0.0779, 0.5222, 0.2591], ["La", 0.2202, 0.8107, 0.4989], ["La", 0.3843, 0.5866, 0.6411], ["O", 0.6637, 0.2824, 0.6116], ["La", 0.64, 0.6671, 0.7888], ["O", 0.3288, 0.3903, 0.69], ["O", 0.4926, 0.8148, 0.8421], ["O", 0.9361, 0.7563, 0.2018], ["O", 0.0293, 0.7169, 0.4411], ["O", 0.8832, 0.8401, 0.6478], ["O", 0.5451, 0.7386, 0.5939], ["O", 0.9187, 0.0484, 0.7665], ["O", 0.2956, 0.9239, 0.0089], ["O", 0.052, 0.177, 0.5338], ["O", 0.2217, 0.122, 0.7857], ["La", 0.3196, 0.1243, 0.9575], ["La", 0.7954, 0.9268, 0.1578], ["O", 0.3988, 0.8872, 0.4188], ["La", 0.1416, 0.1293, 0.343], ["O", 0.013, 0.5347, 0.8387], ["O", 0.6059, 0.555, 0.9457], ["O", 0.2926, 0.4524, 0.1622], ["O", 0.5368, 0.4283, 0.1467], ["O", 0.8434, 0.8997, 0.3854], ["O", 0.2538, 0.3046, 0.4169], ["O", 0.171, 0.5832, 0.6387], ["La", 0.4849, 0.6993, 0.3866], ["O", 0.5573, 0.2246, 0.3003], ["O", 0.8167, 0.1595, 0.4504], ["O", 0.7498, 0.1135, 0.1394], ["O", 0.3107, 0.5841, 0.8376], ["O", 0.1545, 0.7066, 0.0313], ["O", 0.5023, 0.0388, 0.0686], ["O", 0.7692, 0.6186, 0.623], ["O", 0.825, 0.5465, 0.105], ["O", 0.2878, 0.6369, 0.4172], ["La", 0.3845, 0.9384, 0.2087], ["La", 0.1036, 0.952, 0.08], ["O", 0.6433, 0.8216, 0.0719], ["O", 0.9262, 0.8902, 0.0027], ["O", 0.0529, 0.8015, 0.8198], ["La", 0.8919, 0.5715, 0.3157], ["O", 0.3108, 0.8083, 0.6711], ["La", 0.6665, 0.4785, 0.5216], ["La", 0.1533, 0.4829, 0.453], ["La", 0.2286, 0.6528, 0.2046], ["La", 0.0383, 0.2045, 0.8489], ["O", 0.9913, 0.0123, 0.2353], ["O", 0.0887, 0.9564, 0.4586], ["O", 0.1237, 0.1407, 0.0192], ["O", 0.5241, 0.0592, 0.8262], ["La", 0.9621, 0.6726, 0.0033], ["O", 0.4304, 0.7083, 0.1962], ["O", 0.1798, 0.8512, 0.2577], ["La", 0.6342, 0.6134, 0.1286], ["La", 0.4192, 0.3693, 0.3072], ["O", 0.6892, 0.6548, 0.362]]}, "structure_after_r2scan": {"lattice_angstrom": [[12.677, -0.098, 0.072], [-0.098, 11.296, -0.134], [0.072, -0.134, 11.121]], "sites_fractional": [["La", 0.9079, 0.0112, 0.5484], ["Zr", 0.1782, 0.4871, 0.7989], ["La", 0.3767, 0.4838, 0.01], ["La", 0.5632, 0.3589, 0.7996], ["O", 0.9765, 0.4944, 0.5142], ["La", 0.964, 0.6466, 0.6689], ["La", 0.5841, 0.1855, 0.0959], ["La", 0.8663, 0.2149, 0.2544], ["O", 0.2189, 0.3743, 0.9336], ["La", 0.8329, 0.3925, 0.94], ["O", 0.8866, 0.2952, 0.7647], ["O", 0.4669, 0.1277, 0.5713], ["La", 0.8775, 0.3261, 0.559], ["Zr", 0.5759, 0.9045, 0.9455], ["O", 0.6918, 0.2498, 0.925], ["O", 0.5741, 0.5281, 0.6904], ["O", 0.7296, 0.9206, 0.8752], ["La", 0.7199, 0.7873, 0.5049], ["O", 0.1605, 0.3616, 0.6702], ["O", 0.2282, 0.1346, 0.1915], ["La", 0.3282, 0.2511, 0.6259], ["O", 0.4656, 0.4927, 0.4628], ["La", 0.4795, 0.9326, 0.6433], ["O", 0.6648, 0.9843, 0.5813], ["O", 0.927, 0.2966, 0.0753], ["Zr", 0.892, 0.8782, 0.8311], ["Zr", 0.0109, 0.8474, 0.3324], ["O", 0.8516, 0.6878, 0.8498], ["La", 0.6228, 0.1532, 0.461], ["La", 0.2251, 0.8001, 0.8564], ["O", 0.4504, 0.2944, 0.9897], ["La", 0.7236, 0.1089, 0.772], ["O", 0.0375, 0.3015, 0.3166], ["La", 0.111, 0.3337, 0.1135], ["O", 0.7922, 0.3939, 0.3672], ["O", 0.0517, 0.5294, 0.1619], ["La", 0.2214, 0.8055, 0.5028], ["La", 0.4095, 0.6062, 0.6581], ["O", 0.6686, 0.2919, 0.6196], ["La", 0.6777, 0.665, 0.7906], ["O", 0.3867, 0.4111, 0.7453], ["O", 0.5196, 0.7839, 0.8327], ["O", 0.9313, 0.7493, 0.2058], ["O", 0.0635, 0.6909, 0.3958], ["O", 0.861, 0.8275, 0.6499], ["O", 0.5386, 0.744, 0.556], ["O", 0.9091, 0.044, 0.7679], ["O", 0.2706, 0.9554, 0.9932], ["O", 0.0185, 0.1816, 0.5627], ["O", 0.245, 0.127, 0.7538], ["La", 0.3001, 0.1524, 0.9489], ["La", 0.7966, 0.9009, 0.1649], ["O", 0.3765, 0.8802, 0.4085], ["La", 0.1308, 0.1411, 0.3772], ["O", 0.0299, 0.5207, 0.8488], ["O", 0.6494, 0.5081, 0.9237], ["O", 0.2695, 0.453, 0.1765], ["O", 0.493, 0.5131, 0.1853], ["O", 0.8513, 0.8782, 0.3849], ["O", 0.2582, 0.2965, 0.4379], ["O", 0.1669, 0.6073, 0.6512], ["La", 0.4596, 0.6873, 0.3507], ["O", 0.5364, 0.239, 0.2928], ["O", 0.8115, 0.1558, 0.4552], ["O", 0.7297, 0.0879, 0.1838], ["O", 0.2943, 0.607, 0.863], ["O", 0.1351, 0.7518, 0.0362], ["O", 0.4979, 0.0031, 0.079], ["O", 0.7718, 0.6043, 0.5984], ["O", 0.825, 0.5385, 0.108], ["O", 0.2858, 0.6288, 0.415], ["La", 0.3475, 0.9442, 0.2031], ["La", 0.0916, 0.9782, 0.0778], ["O", 0.6521, 0.7959, 0.0705], ["O", 0.9244, 0.8941, 0.0105], ["O", 0.0422, 0.8116, 0.8008], ["La", 0.9141, 0.5453, 0.3001], ["O", 0.3258, 0.8116, 0.6732], ["La", 0.6493, 0.4846, 0.4912], ["La", 0.1522, 0.472, 0.4814], ["La", 0.1978, 0.6588, 0.2084], ["La", 0.0573, 0.1951, 0.7729], ["O", 0.9846, 0.0295, 0.2537], ["O", 0.0716, 0.9381, 0.4831], ["O", 0.1117, 0.1491, 0.969], ["O", 0.5514, 0.0428, 0.8309], ["La", 0.9733, 0.6634, 0.0116], ["O", 0.3674, 0.7432, 0.1765], ["O", 0.1641, 0.8759, 0.2612], ["La", 0.6539, 0.5972, 0.1291], ["La", 0.3976, 0.37, 0.3066], ["O", 0.6657, 0.6524, 0.3429]]}, "run_times": ["r²SCAN and HSE06 on the channel's crystal in our DFT code (4 atoms): 11 s on 16 vCPUs (Intel Xeon).", "melt, quench and vibrations of the glass with PET-MAD, 6 runs (92 atoms): 1,346 to 2,226 s each on 4 vCPUs (AMD EPYC).", "r²SCAN relaxation of the glass in our DFT code, 6 runs (92 atoms): 296 to 988 s each on 16 vCPUs (AMD EPYC, Intel Xeon).", "levels of the glass in our DFT code, once with HSE06 and twice with dielectric-dependent PBE0, 6 runs (92 atoms): 270 to 587 s each on 16 vCPUs (AMD EPYC, Intel Xeon).", "melt and quench of the insulator on the channel with PET-MAD, 10 runs (274 atoms): 1,052 to 1,967 s each on 16 vCPUs (AMD EPYC).", "r²SCAN relaxation of the stack in our DFT code, 10 runs (364 atoms): 692 to 1,546 s each on 16 vCPUs (AMD EPYC, Intel Xeon)."]}